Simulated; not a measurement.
{"series": "dissociative adsorption, as the reaction changes (crystal: AlN; face: (11-20); cover of the other sites: none; at two bonded surface atoms (bare Al and bare N))", "what_changes": "the reaction", "about": "These values are gathered from the members' own records, and the series may have further members that aren't given here. A pair of members is compared in the methods that have both. The methods disagree on it if two put it in opposite orders, each by more than any stated margin, and it's otherwise too close to tell if one is within that margin. Signs are counted likewise. A percentage is null where the mean size is within the margin. Agreement between methods doesn't show that they're right.", "quantities": [{"quantity": "the barrier from the lowest earlier minimum on the surface to the saddle, in eV", "methods_and_checks": ["Plane-wave PAW DFT on slabs in VASP 6.6.1, with no zero-point terms. A learned potential proposed the structures, r²SCAN+rVV10 converged them, and any other method is a single point on those. This sort of step missed our check against measurements. Against 3 measured activation energies of hydrides' and HCl's sticking on Si(001) and Ge(001), with zero-point terms added and the lowest of our mechanisms for each, r²SCAN+rVV10 was off by 0.33 eV on average (98% of their mean size), and too low in each. On the same structures the error was 0.26 eV (77%) in HSE06-D3(BJ), 0.21 eV (62%) in rev-vdW-DF2, 0.19 eV (57%) in RPBE. An apparent activation energy of sticking is only a rough measure of the saddle's energy from the gas. These checks, and any counts of repeated searches, are from calculations in our DFT code, another code. On our DFT code's structures for 81 cases, VASP's barriers and energies differed from that code's by a mean 0.016 eV in r²SCAN+rVV10 (1.4% of their mean size), by 0.009 eV or less in HSE06-D3(BJ) and RPBE (under 1%), and by 0.031 eV in rev-vdW-DF2 (3%). In the 38 quickest of 64 cases that were repeated whole, r²SCAN+rVV10's values differed by a median 0.013 eV (1%). But three of those searches ended with another path or site, and had values up to fourfold, or 1.5 eV, apart. RPBE has no dispersion term, so can put a state that dispersion binds, as it does a large adsorbed molecule, far too high. The methods' agreement is therefore also counted without it."], "members": [{"member": "AlCl₃(g) → AlCl₂* + Cl*", "note": "Its value was withheld."}, {"member": "AsH₃(g) → AsH₂* + H*", "note": "Its own record lists a doubt. In its lowest product a fragment is also bonded to a further atom of the surface, and other members may have missed such a form.", "r²SCAN+rVV10": 0.97, "HSE06-D3(BJ)": 1.04, "rev-vdW-DF2": 0.95, "RPBE": 0.93}, {"member": "B(C₂H₅)₃(g) → B(C₂H₅)₂* + C₂H₅*", "r²SCAN+rVV10": 0.51, "HSE06-D3(BJ)": 0.58, "rev-vdW-DF2": 0.46, "RPBE": 0.22}, {"member": "CBr₄(g) → CBr₃* + Br*", "note": "No path was found."}, {"member": "C₃H₈(g) → CH(CH₃)₂* + H*", "r²SCAN+rVV10": 1.46, "HSE06-D3(BJ)": 1.5, "rev-vdW-DF2": 1.44, "RPBE": 1.45}, {"member": "Ga(C₂H₅)₃(g) → Ga(C₂H₅)₂* + C₂H₅*", "note": "Its own record lists a doubt.", "r²SCAN+rVV10": 0.5, "HSE06-D3(BJ)": 0.48, "rev-vdW-DF2": 0.45, "RPBE": 0.4}, {"member": "GaCl₃(g) → GaCl₂* + Cl*", "note": "Its value was withheld."}, {"member": "GeH₄(g) → GeH₃* + H*", "note": "Its reaction energy is for the product in which GeH₃ goes to the Al atom and H to the N atom, and its other values are for a path on which GeH₃ goes to the N atom and H to the Al atom.", "r²SCAN+rVV10": 0.61, "HSE06-D3(BJ)": 0.62, "rev-vdW-DF2": 0.62, "RPBE": 0.63}, {"member": "NH₂N(CH₃)₂(g) → NH₂* + N(CH₃)₂*", "note": "Its value was withheld."}, {"member": "N₂H₄(g) → N₂H₃* + H*", "r²SCAN+rVV10": 1.73, "HSE06-D3(BJ)": 1.75, "rev-vdW-DF2": 1.69, "RPBE": 1.49}, {"member": "PH₃(g) → PH₂* + H*", "note": "In its lowest product a fragment is also bonded to a further atom of the surface, and other members may have missed such a form.", "r²SCAN+rVV10": 1.18, "HSE06-D3(BJ)": 1.2, "rev-vdW-DF2": 1.16, "RPBE": 1.11}, {"member": "SiH₂Cl₂(g) → SiH₂Cl* + Cl*", "note": "A path with no barrier was found."}, {"member": "Si₂H₆(g) → SiH₃* + SiH₃*", "note": "Its own record lists a doubt.", "r²SCAN+rVV10": 0.45, "HSE06-D3(BJ)": 0.46, "rev-vdW-DF2": 0.43, "RPBE": 0.35}, {"member": "Zn(C₂H₅)₂(g) → ZnC₂H₅* + C₂H₅*", "note": "A path with no barrier was found. "}], "agreement": {"margin": 0.03, "all methods but RPBE": {"on_each_member's_sign": {"agree": 8, "disagree": 0}, "on_each_pair's_order": {"agree": 25, "disagree": 0, "too_close_to_tell": 3}}, "all methods": {"on_each_member's_sign": {"agree": 8, "disagree": 0}, "on_each_pair's_order": {"agree": 25, "disagree": 2, "too_close_to_tell": 1}}, "HSE06-D3(BJ) against r²SCAN+rVV10": {"on_each_member's_sign": {"agree": 8, "disagree": 0}, "on_each_pair's_order": {"agree": 26, "disagree": 0, "too_close_to_tell": 2}, "mean_difference": 0.0275, "mean_absolute_difference_as_percent_of_the_mean_size": 3.5, "mean_absolute_difference_in_changes_between_members_as_percent_of_their_mean_size": 6.3}, "rev-vdW-DF2 against r²SCAN+rVV10": {"on_each_member's_sign": {"agree": 8, "disagree": 0}, "on_each_pair's_order": {"agree": 25, "disagree": 0, "too_close_to_tell": 3}, "mean_difference": -0.0263, "mean_absolute_difference_as_percent_of_the_mean_size": 3.1, "mean_absolute_difference_in_changes_between_members_as_percent_of_their_mean_size": 3.9}, "RPBE against r²SCAN+rVV10": {"on_each_member's_sign": {"agree": 8, "disagree": 0}, "on_each_pair's_order": {"agree": 26, "disagree": 1, "too_close_to_tell": 1}, "mean_difference": -0.104, "mean_absolute_difference_as_percent_of_the_mean_size": 11.7, "mean_absolute_difference_in_changes_between_members_as_percent_of_their_mean_size": 21.9}}}, {"quantity": "the largest rise on the whole way from the reactants to the products, any desorption included, in eV", "methods_and_checks": ["Plane-wave PAW DFT on slabs in VASP 6.6.1, with no zero-point terms. A learned potential proposed the structures, r²SCAN+rVV10 converged them, and any other method is a single point on those. This sort of step missed our check against measurements. Against 3 measured activation energies of hydrides' and HCl's sticking on Si(001) and Ge(001), with zero-point terms added and the lowest of our mechanisms for each, r²SCAN+rVV10 was off by 0.33 eV on average (98% of their mean size), and too low in each. On the same structures the error was 0.26 eV (77%) in HSE06-D3(BJ), 0.21 eV (62%) in rev-vdW-DF2, 0.19 eV (57%) in RPBE. An apparent activation energy of sticking is only a rough measure of the saddle's energy from the gas. These checks, and any counts of repeated searches, are from calculations in our DFT code, another code. On our DFT code's structures for 81 cases, VASP's barriers and energies differed from that code's by a mean 0.016 eV in r²SCAN+rVV10 (1.4% of their mean size), by 0.009 eV or less in HSE06-D3(BJ) and RPBE (under 1%), and by 0.031 eV in rev-vdW-DF2 (3%). In the 38 quickest of 64 cases that were repeated whole, r²SCAN+rVV10's values differed by a median 0.013 eV (1%). But three of those searches ended with another path or site, and had values up to fourfold, or 1.5 eV, apart. RPBE has no dispersion term, so can put a state that dispersion binds, as it does a large adsorbed molecule, far too high. The methods' agreement is therefore also counted without it."], "members": [{"member": "AlCl₃(g) → AlCl₂* + Cl*", "note": "Its value was withheld."}, {"member": "AsH₃(g) → AsH₂* + H*", "note": "Its own record lists a doubt. In its lowest product a fragment is also bonded to a further atom of the surface, and other members may have missed such a form.", "r²SCAN+rVV10": 0.97, "HSE06-D3(BJ)": 1.04, "rev-vdW-DF2": 0.95, "RPBE": 0.93}, {"member": "B(C₂H₅)₃(g) → B(C₂H₅)₂* + C₂H₅*", "r²SCAN+rVV10": 0.51, "HSE06-D3(BJ)": 0.58, "rev-vdW-DF2": 0.46, "RPBE": 0.22}, {"member": "CBr₄(g) → CBr₃* + Br*", "note": "No path was found."}, {"member": "C₃H₈(g) → CH(CH₃)₂* + H*", "r²SCAN+rVV10": 1.46, "HSE06-D3(BJ)": 1.5, "rev-vdW-DF2": 1.44, "RPBE": 1.65}, {"member": "Ga(C₂H₅)₃(g) → Ga(C₂H₅)₂* + C₂H₅*", "note": "Its own record lists a doubt.", "r²SCAN+rVV10": 0.5, "HSE06-D3(BJ)": 0.48, "rev-vdW-DF2": 0.45, "RPBE": 0.4}, {"member": "GaCl₃(g) → GaCl₂* + Cl*", "note": "Its value was withheld."}, {"member": "GeH₄(g) → GeH₃* + H*", "note": "Its reaction energy is for the product in which GeH₃ goes to the Al atom and H to the N atom, and its other values are for a path on which GeH₃ goes to the N atom and H to the Al atom.", "r²SCAN+rVV10": 0.61, "HSE06-D3(BJ)": 0.62, "rev-vdW-DF2": 0.62, "RPBE": 0.63}, {"member": "NH₂N(CH₃)₂(g) → NH₂* + N(CH₃)₂*", "note": "Its value was withheld."}, {"member": "N₂H₄(g) → N₂H₃* + H*", "r²SCAN+rVV10": 1.73, "HSE06-D3(BJ)": 1.75, "rev-vdW-DF2": 1.69, "RPBE": 1.49}, {"member": "PH₃(g) → PH₂* + H*", "note": "In its lowest product a fragment is also bonded to a further atom of the surface, and other members may have missed such a form.", "r²SCAN+rVV10": 1.18, "HSE06-D3(BJ)": 1.2, "rev-vdW-DF2": 1.16, "RPBE": 1.11}, {"member": "SiH₂Cl₂(g) → SiH₂Cl* + Cl*", "note": "A path with no barrier was found. The rise from the adsorbed complex is unknown."}, {"member": "Si₂H₆(g) → SiH₃* + SiH₃*", "note": "Its own record lists a doubt.", "r²SCAN+rVV10": 0.45, "HSE06-D3(BJ)": 0.46, "rev-vdW-DF2": 0.43, "RPBE": 0.35}, {"member": "Zn(C₂H₅)₂(g) → ZnC₂H₅* + C₂H₅*", "note": "A path with no barrier was found. The rise from the adsorbed complex is unknown."}], "agreement": {"margin": 0.03, "all methods but RPBE": {"on_each_member's_sign": {"agree": 8, "disagree": 0}, "on_each_pair's_order": {"agree": 25, "disagree": 0, "too_close_to_tell": 3}}, "all methods": {"on_each_member's_sign": {"agree": 8, "disagree": 0}, "on_each_pair's_order": {"agree": 24, "disagree": 3, "too_close_to_tell": 1}}, "HSE06-D3(BJ) against r²SCAN+rVV10": {"on_each_member's_sign": {"agree": 8, "disagree": 0}, "on_each_pair's_order": {"agree": 26, "disagree": 0, "too_close_to_tell": 2}, "mean_difference": 0.0275, "mean_absolute_difference_as_percent_of_the_mean_size": 3.5, "mean_absolute_difference_in_changes_between_members_as_percent_of_their_mean_size": 6.3}, "rev-vdW-DF2 against r²SCAN+rVV10": {"on_each_member's_sign": {"agree": 8, "disagree": 0}, "on_each_pair's_order": {"agree": 25, "disagree": 0, "too_close_to_tell": 3}, "mean_difference": -0.0263, "mean_absolute_difference_as_percent_of_the_mean_size": 3.1, "mean_absolute_difference_in_changes_between_members_as_percent_of_their_mean_size": 3.9}, "RPBE against r²SCAN+rVV10": {"on_each_member's_sign": {"agree": 8, "disagree": 0}, "on_each_pair's_order": {"agree": 25, "disagree": 2, "too_close_to_tell": 1}, "mean_difference": -0.0787, "mean_absolute_difference_as_percent_of_the_mean_size": 14.2, "mean_absolute_difference_in_changes_between_members_as_percent_of_their_mean_size": 30.2}}}, {"quantity": "the saddle's energy from the gas, in eV", "methods_and_checks": ["Plane-wave PAW DFT on slabs in VASP 6.6.1, with no zero-point terms. A learned potential proposed the structures, r²SCAN+rVV10 converged them, and any other method is a single point on those. This sort of step missed our check against measurements. Against 3 measured activation energies of hydrides' and HCl's sticking on Si(001) and Ge(001), with zero-point terms added and the lowest of our mechanisms for each, r²SCAN+rVV10 was off by 0.33 eV on average (98% of their mean size), and too low in each. On the same structures the error was 0.26 eV (77%) in HSE06-D3(BJ), 0.21 eV (62%) in rev-vdW-DF2, 0.19 eV (57%) in RPBE. An apparent activation energy of sticking is only a rough measure of the saddle's energy from the gas. These checks, and any counts of repeated searches, are from calculations in our DFT code, another code. On our DFT code's structures for 81 cases, VASP's barriers and energies differed from that code's by a mean 0.016 eV in r²SCAN+rVV10 (1.4% of their mean size), by 0.009 eV or less in HSE06-D3(BJ) and RPBE (under 1%), and by 0.031 eV in rev-vdW-DF2 (3%). In the 38 quickest of 64 cases that were repeated whole, r²SCAN+rVV10's values differed by a median 0.013 eV (1%). But three of those searches ended with another path or site, and had values up to fourfold, or 1.5 eV, apart. RPBE has no dispersion term, so can put a state that dispersion binds, as it does a large adsorbed molecule, far too high. The methods' agreement is therefore also counted without it."], "members": [{"member": "AlCl₃(g) → AlCl₂* + Cl*", "note": "Its value was withheld."}, {"member": "AsH₃(g) → AsH₂* + H*", "note": "Its own record lists a doubt. In its lowest product a fragment is also bonded to a further atom of the surface, and other members may have missed such a form.", "r²SCAN+rVV10": 0.07, "HSE06-D3(BJ)": -0.04, "rev-vdW-DF2": 0.16, "RPBE": 0.64}, {"member": "B(C₂H₅)₃(g) → B(C₂H₅)₂* + C₂H₅*", "r²SCAN+rVV10": -1.71, "HSE06-D3(BJ)": -1.92, "rev-vdW-DF2": -1.55, "RPBE": -0.02}, {"member": "CBr₄(g) → CBr₃* + Br*", "note": "No path was found."}, {"member": "C₃H₈(g) → CH(CH₃)₂* + H*", "r²SCAN+rVV10": 0.89, "HSE06-D3(BJ)": 0.85, "rev-vdW-DF2": 0.94, "RPBE": 1.65}, {"member": "Ga(C₂H₅)₃(g) → Ga(C₂H₅)₂* + C₂H₅*", "note": "Its own record lists a doubt.", "r²SCAN+rVV10": -2.28, "HSE06-D3(BJ)": -2.53, "rev-vdW-DF2": -1.95, "RPBE": -0.18}, {"member": "GaCl₃(g) → GaCl₂* + Cl*", "note": "Its value was withheld."}, {"member": "GeH₄(g) → GeH₃* + H*", "note": "Its reaction energy is for the product in which GeH₃ goes to the Al atom and H to the N atom, and its other values are for a path on which GeH₃ goes to the N atom and H to the Al atom.", "r²SCAN+rVV10": -0.02, "HSE06-D3(BJ)": -0.13, "rev-vdW-DF2": 0.07, "RPBE": 0.66}, {"member": "NH₂N(CH₃)₂(g) → NH₂* + N(CH₃)₂*", "note": "Its own record lists a doubt. Its reaction energy is for the product in which NH₂ goes to the Al atom and N(CH₃)₂ to the N atom, and its other values are for a path on which NH₂ goes to the N atom and N(CH₃)₂ to the Al atom.", "r²SCAN+rVV10": -0.54, "HSE06-D3(BJ)": -0.13, "rev-vdW-DF2": -0.41, "RPBE": 0.56}, {"member": "N₂H₄(g) → N₂H₃* + H*", "r²SCAN+rVV10": -0.83, "HSE06-D3(BJ)": -0.74, "rev-vdW-DF2": -0.73, "RPBE": -0.04}, {"member": "PH₃(g) → PH₂* + H*", "note": "In its lowest product a fragment is also bonded to a further atom of the surface, and other members may have missed such a form.", "r²SCAN+rVV10": 0.13, "HSE06-D3(BJ)": 0.03, "rev-vdW-DF2": 0.19, "RPBE": 0.65}, {"member": "SiH₂Cl₂(g) → SiH₂Cl* + Cl*", "note": "A path with no barrier was found."}, {"member": "Si₂H₆(g) → SiH₃* + SiH₃*", "note": "Its own record lists a doubt.", "r²SCAN+rVV10": -1.31, "HSE06-D3(BJ)": -1.56, "rev-vdW-DF2": -1.19, "RPBE": -0.21}, {"member": "Zn(C₂H₅)₂(g) → ZnC₂H₅* + C₂H₅*", "note": "A path with no barrier was found. "}], "agreement": {"margin": 0.03, "all methods but RPBE": {"on_each_member's_sign": {"agree": 6, "disagree": 2, "too_close_to_tell": 1}, "on_each_pair's_order": {"agree": 34, "disagree": 0, "too_close_to_tell": 2}}, "all methods": {"on_each_member's_sign": {"agree": 4, "disagree": 3, "too_close_to_tell": 2}, "on_each_pair's_order": {"agree": 29, "disagree": 1, "too_close_to_tell": 6}}, "HSE06-D3(BJ) against r²SCAN+rVV10": {"on_each_member's_sign": {"agree": 6, "disagree": 1, "too_close_to_tell": 2}, "on_each_pair's_order": {"agree": 35, "disagree": 0, "too_close_to_tell": 1}, "mean_difference": -0.0633, "mean_absolute_difference_as_percent_of_the_mean_size": 20.2, "mean_absolute_difference_in_changes_between_members_as_percent_of_their_mean_size": 18.4}, "rev-vdW-DF2 against r²SCAN+rVV10": {"on_each_member's_sign": {"agree": 8, "disagree": 0, "too_close_to_tell": 1}, "on_each_pair's_order": {"agree": 35, "disagree": 0, "too_close_to_tell": 1}, "mean_difference": 0.126, "mean_absolute_difference_as_percent_of_the_mean_size": 14.5, "mean_absolute_difference_in_changes_between_members_as_percent_of_their_mean_size": 7.0}, "RPBE against r²SCAN+rVV10": {"on_each_member's_sign": {"agree": 6, "disagree": 1, "too_close_to_tell": 2}, "on_each_pair's_order": {"agree": 30, "disagree": 1, "too_close_to_tell": 5}, "mean_difference": 1.03, "mean_absolute_difference_as_percent_of_the_mean_size": 119.7, "mean_absolute_difference_in_changes_between_members_as_percent_of_their_mean_size": 49.9}}}, {"quantity": "the adsorption energy, in eV", "methods_and_checks": ["Plane-wave PAW DFT on slabs in VASP 6.6.1, with no zero-point terms. A learned potential proposed the structures, r²SCAN+rVV10 converged them, and any other method is a single point on those. This sort of step missed our check against measurements. Against 3 measured activation energies of hydrides' and HCl's sticking on Si(001) and Ge(001), with zero-point terms added and the lowest of our mechanisms for each, r²SCAN+rVV10 was off by 0.33 eV on average (98% of their mean size), and too low in each. On the same structures the error was 0.26 eV (77%) in HSE06-D3(BJ), 0.21 eV (62%) in rev-vdW-DF2, 0.19 eV (57%) in RPBE. An apparent activation energy of sticking is only a rough measure of the saddle's energy from the gas. These checks, and any counts of repeated searches, are from calculations in our DFT code, another code. On our DFT code's structures for 81 cases, VASP's barriers and energies differed from that code's by a mean 0.016 eV in r²SCAN+rVV10 (1.4% of their mean size), by 0.009 eV or less in HSE06-D3(BJ) and RPBE (under 1%), and by 0.031 eV in rev-vdW-DF2 (3%). In the 38 quickest of 64 cases that were repeated whole, r²SCAN+rVV10's values differed by a median 0.013 eV (1%). But three of those searches ended with another path or site, and had values up to fourfold, or 1.5 eV, apart. RPBE has no dispersion term, so can put a state that dispersion binds, as it does a large adsorbed molecule, far too high. The methods' agreement is therefore also counted without it."], "members": [{"member": "AlCl₃(g) → AlCl₂* + Cl*", "r²SCAN+rVV10": -3.87, "HSE06-D3(BJ)": -4.1, "rev-vdW-DF2": -3.56, "RPBE": -2.36}, {"member": "AsH₃(g) → AsH₂* + H*", "note": "Its own record lists a doubt. In its lowest product a fragment is also bonded to a further atom of the surface, and other members may have missed such a form.", "r²SCAN+rVV10": -0.9, "HSE06-D3(BJ)": -1.07, "rev-vdW-DF2": -0.79, "RPBE": -0.29}, {"member": "B(C₂H₅)₃(g) → B(C₂H₅)₂* + C₂H₅*", "r²SCAN+rVV10": -2.22, "HSE06-D3(BJ)": -2.5, "rev-vdW-DF2": -2.01, "RPBE": -0.23}, {"member": "CBr₄(g) → CBr₃* + Br*", "r²SCAN+rVV10": -1.1, "HSE06-D3(BJ)": -1.24, "rev-vdW-DF2": -1.07, "RPBE": 0.08}, {"member": "C₃H₈(g) → CH(CH₃)₂* + H*", "r²SCAN+rVV10": -0.57, "HSE06-D3(BJ)": -0.65, "rev-vdW-DF2": -0.5, "RPBE": 0.2}, {"member": "Ga(C₂H₅)₃(g) → Ga(C₂H₅)₂* + C₂H₅*", "note": "Its own record lists a doubt.", "r²SCAN+rVV10": -2.78, "HSE06-D3(BJ)": -3.01, "rev-vdW-DF2": -2.4, "RPBE": -0.57}, {"member": "GaCl₃(g) → GaCl₂* + Cl*", "note": "Its own record lists a doubt. In its lowest product a fragment is also bonded to a further atom of the surface, and other members may have missed such a form.", "r²SCAN+rVV10": -3.59, "HSE06-D3(BJ)": -3.77, "rev-vdW-DF2": -3.23, "RPBE": -2.0}, {"member": "GeH₄(g) → GeH₃* + H*", "note": "Its reaction energy is for the product in which GeH₃ goes to the Al atom and H to the N atom, and its other values are for a path on which GeH₃ goes to the N atom and H to the Al atom.", "r²SCAN+rVV10": -0.63, "HSE06-D3(BJ)": -0.74, "rev-vdW-DF2": -0.55, "RPBE": 0.03}, {"member": "NH₂N(CH₃)₂(g) → NH₂* + N(CH₃)₂*", "note": "Its own record lists a doubt. Its reaction energy is for the product in which NH₂ goes to the Al atom and N(CH₃)₂ to the N atom, and its other values are for a path on which NH₂ goes to the N atom and N(CH₃)₂ to the Al atom.", "r²SCAN+rVV10": -2.1, "HSE06-D3(BJ)": -2.15, "rev-vdW-DF2": -1.96, "RPBE": -1.16}, {"member": "N₂H₄(g) → N₂H₃* + H*", "r²SCAN+rVV10": -2.56, "HSE06-D3(BJ)": -2.49, "rev-vdW-DF2": -2.42, "RPBE": -1.53}, {"member": "PH₃(g) → PH₂* + H*", "note": "In its lowest product a fragment is also bonded to a further atom of the surface, and other members may have missed such a form.", "r²SCAN+rVV10": -1.05, "HSE06-D3(BJ)": -1.17, "rev-vdW-DF2": -0.97, "RPBE": -0.45}, {"member": "SiH₂Cl₂(g) → SiH₂Cl* + Cl*", "r²SCAN+rVV10": -2.63, "HSE06-D3(BJ)": -2.85, "rev-vdW-DF2": -2.41, "RPBE": -1.32}, {"member": "Si₂H₆(g) → SiH₃* + SiH₃*", "note": "Its own record lists a doubt.", "r²SCAN+rVV10": -1.76, "HSE06-D3(BJ)": -2.02, "rev-vdW-DF2": -1.63, "RPBE": -0.56}, {"member": "Zn(C₂H₅)₂(g) → ZnC₂H₅* + C₂H₅*", "note": "Its own record lists a doubt. In its lowest product a fragment is also bonded to a further atom of the surface, and other members may have missed such a form.", "r²SCAN+rVV10": -2.32, "HSE06-D3(BJ)": -2.47, "rev-vdW-DF2": -1.91, "RPBE": -0.52}], "agreement": {"margin": 0.03, "all methods but RPBE": {"on_each_member's_sign": {"agree": 14, "disagree": 0}, "on_each_pair's_order": {"agree": 84, "disagree": 2, "too_close_to_tell": 5}}, "all methods": {"on_each_member's_sign": {"agree": 11, "disagree": 2, "too_close_to_tell": 1}, "on_each_pair's_order": {"agree": 74, "disagree": 14, "too_close_to_tell": 3}}, "HSE06-D3(BJ) against r²SCAN+rVV10": {"on_each_member's_sign": {"agree": 14, "disagree": 0}, "on_each_pair's_order": {"agree": 88, "disagree": 0, "too_close_to_tell": 3}, "mean_difference": -0.154, "mean_absolute_difference_as_percent_of_the_mean_size": 8.2, "mean_absolute_difference_in_changes_between_members_as_percent_of_their_mean_size": 8.6}, "rev-vdW-DF2 against r²SCAN+rVV10": {"on_each_member's_sign": {"agree": 14, "disagree": 0}, "on_each_pair's_order": {"agree": 86, "disagree": 2, "too_close_to_tell": 3}, "mean_difference": 0.191, "mean_absolute_difference_as_percent_of_the_mean_size": 9.5, "mean_absolute_difference_in_changes_between_members_as_percent_of_their_mean_size": 11.8}, "RPBE against r²SCAN+rVV10": {"on_each_member's_sign": {"agree": 11, "disagree": 2, "too_close_to_tell": 1}, "on_each_pair's_order": {"agree": 77, "disagree": 13, "too_close_to_tell": 1}, "mean_difference": 1.24, "mean_absolute_difference_as_percent_of_the_mean_size": 62.0, "mean_absolute_difference_in_changes_between_members_as_percent_of_their_mean_size": 49.6}}}, {"quantity": "the reaction energy, in eV", "methods_and_checks": ["Plane-wave PAW DFT on slabs in VASP 6.6.1, with no zero-point terms. A learned potential proposed the structures, r²SCAN+rVV10 converged them, and any other method is a single point on those. This sort of step missed our check against measurements. Against 3 measured activation energies of hydrides' and HCl's sticking on Si(001) and Ge(001), with zero-point terms added and the lowest of our mechanisms for each, r²SCAN+rVV10 was off by 0.33 eV on average (98% of their mean size), and too low in each. On the same structures the error was 0.26 eV (77%) in HSE06-D3(BJ), 0.21 eV (62%) in rev-vdW-DF2, 0.19 eV (57%) in RPBE. An apparent activation energy of sticking is only a rough measure of the saddle's energy from the gas. These checks, and any counts of repeated searches, are from calculations in our DFT code, another code. On our DFT code's structures for 81 cases, VASP's barriers and energies differed from that code's by a mean 0.016 eV in r²SCAN+rVV10 (1.4% of their mean size), by 0.009 eV or less in HSE06-D3(BJ) and RPBE (under 1%), and by 0.031 eV in rev-vdW-DF2 (3%). In the 38 quickest of 64 cases that were repeated whole, r²SCAN+rVV10's values differed by a median 0.013 eV (1%). But three of those searches ended with another path or site, and had values up to fourfold, or 1.5 eV, apart. RPBE has no dispersion term, so can put a state that dispersion binds, as it does a large adsorbed molecule, far too high. The methods' agreement is therefore also counted without it."], "members": [{"member": "AlCl₃(g) → AlCl₂* + Cl*", "r²SCAN+rVV10": -2.57, "HSE06-D3(BJ)": -2.93, "rev-vdW-DF2": -2.37, "RPBE": -1.1}, {"member": "AsH₃(g) → AsH₂* + H*", "note": "Its own record lists a doubt. In its lowest product a fragment is also bonded to a further atom of the surface, and other members may have missed such a form.", "r²SCAN+rVV10": -1.77, "HSE06-D3(BJ)": -2.03, "rev-vdW-DF2": -1.63, "RPBE": -1.01}, {"member": "B(C₂H₅)₃(g) → B(C₂H₅)₂* + C₂H₅*", "r²SCAN+rVV10": -2.45, "HSE06-D3(BJ)": -2.71, "rev-vdW-DF2": -2.25, "RPBE": -0.59}, {"member": "CBr₄(g) → CBr₃* + Br*", "r²SCAN+rVV10": -3.57, "HSE06-D3(BJ)": -3.77, "rev-vdW-DF2": -3.33, "RPBE": -1.75}, {"member": "C₃H₈(g) → CH(CH₃)₂* + H*", "r²SCAN+rVV10": -0.71, "HSE06-D3(BJ)": -0.82, "rev-vdW-DF2": -0.63, "RPBE": 0.14}, {"member": "Ga(C₂H₅)₃(g) → Ga(C₂H₅)₂* + C₂H₅*", "note": "Its own record lists a doubt.", "r²SCAN+rVV10": -2.48, "HSE06-D3(BJ)": -2.74, "rev-vdW-DF2": -2.19, "RPBE": -0.48}, {"member": "GaCl₃(g) → GaCl₂* + Cl*", "note": "Its own record lists a doubt. In its lowest product a fragment is also bonded to a further atom of the surface, and other members may have missed such a form.", "r²SCAN+rVV10": -2.4, "HSE06-D3(BJ)": -2.64, "rev-vdW-DF2": -2.15, "RPBE": -0.82}, {"member": "GeH₄(g) → GeH₃* + H*", "note": "Its reaction energy is for the product in which GeH₃ goes to the Al atom and H to the N atom, and its other values are for a path on which GeH₃ goes to the N atom and H to the Al atom.", "r²SCAN+rVV10": -1.62, "HSE06-D3(BJ)": -1.81, "rev-vdW-DF2": -1.51, "RPBE": -0.89}, {"member": "NH₂N(CH₃)₂(g) → NH₂* + N(CH₃)₂*", "note": "Its own record lists a doubt. Its reaction energy is for the product in which NH₂ goes to the Al atom and N(CH₃)₂ to the N atom, and its other values are for a path on which NH₂ goes to the N atom and N(CH₃)₂ to the Al atom.", "r²SCAN+rVV10": -2.02, "HSE06-D3(BJ)": -2.04, "rev-vdW-DF2": -1.88, "RPBE": -0.71}, {"member": "N₂H₄(g) → N₂H₃* + H*", "r²SCAN+rVV10": -2.52, "HSE06-D3(BJ)": -2.46, "rev-vdW-DF2": -2.37, "RPBE": -1.51}, {"member": "PH₃(g) → PH₂* + H*", "note": "In its lowest product a fragment is also bonded to a further atom of the surface, and other members may have missed such a form.", "r²SCAN+rVV10": -1.67, "HSE06-D3(BJ)": -1.87, "rev-vdW-DF2": -1.58, "RPBE": -0.95}, {"member": "SiH₂Cl₂(g) → SiH₂Cl* + Cl*", "r²SCAN+rVV10": -3.03, "HSE06-D3(BJ)": -3.25, "rev-vdW-DF2": -2.78, "RPBE": -1.66}, {"member": "Si₂H₆(g) → SiH₃* + SiH₃*", "note": "Its own record lists a doubt.", "r²SCAN+rVV10": -2.26, "HSE06-D3(BJ)": -2.56, "rev-vdW-DF2": -2.15, "RPBE": -1.0}, {"member": "Zn(C₂H₅)₂(g) → ZnC₂H₅* + C₂H₅*", "note": "Its own record lists a doubt. In its lowest product a fragment is also bonded to a further atom of the surface, and other members may have missed such a form.", "r²SCAN+rVV10": -1.98, "HSE06-D3(BJ)": -2.11, "rev-vdW-DF2": -1.72, "RPBE": -0.55}], "agreement": {"margin": 0.03, "all methods but RPBE": {"on_each_member's_sign": {"agree": 14, "disagree": 0}, "on_each_pair's_order": {"agree": 82, "disagree": 5, "too_close_to_tell": 4}}, "all methods": {"on_each_member's_sign": {"agree": 13, "disagree": 1}, "on_each_pair's_order": {"agree": 60, "disagree": 29, "too_close_to_tell": 2}}, "HSE06-D3(BJ) against r²SCAN+rVV10": {"on_each_member's_sign": {"agree": 14, "disagree": 0}, "on_each_pair's_order": {"agree": 84, "disagree": 5, "too_close_to_tell": 2}, "mean_difference": -0.192, "mean_absolute_difference_as_percent_of_the_mean_size": 9.0, "mean_absolute_difference_in_changes_between_members_as_percent_of_their_mean_size": 16.1}, "rev-vdW-DF2 against r²SCAN+rVV10": {"on_each_member's_sign": {"agree": 14, "disagree": 0}, "on_each_pair's_order": {"agree": 88, "disagree": 0, "too_close_to_tell": 3}, "mean_difference": 0.179, "mean_absolute_difference_as_percent_of_the_mean_size": 8.1, "mean_absolute_difference_in_changes_between_members_as_percent_of_their_mean_size": 10.8}, "RPBE against r²SCAN+rVV10": {"on_each_member's_sign": {"agree": 13, "disagree": 1}, "on_each_pair's_order": {"agree": 65, "disagree": 24, "too_close_to_tell": 2}, "mean_difference": 1.3, "mean_absolute_difference_as_percent_of_the_mean_size": 58.5, "mean_absolute_difference_in_changes_between_members_as_percent_of_their_mean_size": 66.6}}}]}